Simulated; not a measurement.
{"formula": "CoNi3Pd4", "space_group": "C2/m", "property": "plasma frequency and Fermi velocity", "method": {"name": "r²SCAN", "program": "The DFT code and BoltzTraP2 26.3.1", "known_error": "In our tests on 28 metals, its plasma frequencies missed the measured ones by 13% in the median and were mostly too high, most of all in the magnets Fe and FeSn, at 1.7 and 2.6 times the measured."}, "notes": ["BoltzTraP2 interpolated the bands from 12776 irreducible k-points. The sums over the Fermi surface are at 300 K, without spin–orbit coupling. The plasma frequency is Drude's, unscreened. All electrons are taken to have one mean free path λ, which isn't calculated. Correlations that make electrons heavier are left out.", "These are the figures of the magnetic order that is given, and can change much with that order.", "The remaining notes are on the crystal's structure and ground state.", "r²SCAN puts the magnetic metals Cr, Fe and Co too low in energy beside many of their compounds, so one that has been made can seem unstable, most of all where that element is among its competing phases.", "r²SCAN can give a metal moments that are too large, or that the real one lacks, and can choose the wrong order."], "values": {"plasma_frequency_eV": 5.63, "rms_fermi_velocity_1e5_m_per_s": 3.86, "resistivity_times_mean_free_path_1e-16_ohm_m2": 8.88, "lowest_plasma_frequency_eV": 5.49, "highest_plasma_frequency_eV": 5.77, "resistivity_times_mean_free_path_along_best_axis_1e-16_ohm_m2": 8.52, "resistivity_times_mean_free_path_along_worst_axis_1e-16_ohm_m2": 9.22, "spin_polarisation_of_current_percent": 59}, "structure": {"cell": {"a": 8.031, "b": 3.85, "c": 7.702, "beta": 118.7}, "sites": [["Co", "2a", 0, 0, 0], ["Ni", "2c", 0, 0, 0.5], ["Ni", "4i", 0.5, 0, 0.7475], ["Pd", "4i", 0.2522, 0, 0.8764], ["Pd", "4i", 0.2479, 0, 0.3761]], "relaxed_in": "r²SCAN", "starting_structure": "a calculated one from the Alexandria database"}, "ground_state": {"method": "r²SCAN", "program": "dft", "energy_above_hull_meV_per_atom": 56, "magnetic_order": "ferromagnetic"}, "notes_on_the_results": {"notes": ["The plasma frequency is 5.77 eV at 9° from the normal to the bc plane, 5.62 at 9° from c and 5.49 along b, with a root mean square of 5.63.", "The resistivity times λ is 8.52 × 10⁻¹⁶ Ω m² at 15° from the normal to the bc plane, 8.91 along b and 9.22 at 15° from c, with a harmonic mean of 8.88.", "The mean plasma frequency is 5.01 eV for the majority spin and 2.56 eV for the minority spin, which add in squares. In these sums the two spins have 0.14 and 0.92 states per eV and atom, with root-mean-square velocities of 9.36 and 1.89 × 10⁵ m/s. With one relaxation time, the current's spin polarisation is 59%, in favour of the majority spin."]}, "run_times": {"this_property": ["r²SCAN single point with band energies, 50 runs (8 atoms, 882 k-points, spin-polarised): from 32 s to 2.0 min (both of those: bands at 426 k-points) on 16 vCPUs (Intel Xeon), summing to 59 min.", "BoltzTraP2, band interpolation and Boltzmann transport, 3 runs (8 atoms): from 48 s (14 bands, 202 irreducible k-points) to 52 s (15 bands, 1,514 irreducible k-points) on 4 vCPUs (Intel Xeon), summing to 2.5 min.", "BoltzTraP2, band interpolation and Boltzmann transport, 2 runs (8 atoms, 15 bands): 1.9 min (4,682 irreducible k-points) and 8.6 min (12,776 irreducible k-points) on 32 vCPUs.", "Together these used 21 vCPU-hours."]}}